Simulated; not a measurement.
{"formula": "Sr3Rh2Pd2As4", "space_group": "P-3m1", "property": "orbital make-up of the electronic states", "method": {"name": "r²SCAN, with Löwdin's projections of the states", "program": "our DFT code", "known_error": "In our tests on 61 crystals, our DFT code and VASP agreed within 0.05 eV on a centre and 1 point on a share nine times in ten, but another choice of orbitals often changes a share by 10 to 60% of itself, and typically moves a centre by 0.1 eV, or by 0.3 for an early metal's d and 0.7 for a metal's p."}, "notes": ["Our DFT code projects the states on free atoms' orbitals, made orthogonal by Löwdin's method, and our own script averages over energy, so counts and shares are approximate.", "A shell's centre is the mean energy of the middle 80% of its filled states, over all its element's atoms, and its marks are the means around their 10% and 90% points. Its count includes its share of the bonds, so a formally empty shell has one too.", "Energies are from the Fermi level, and states are counted down to −12 eV, or −17 for As 4s and As 4p. A shell may have gaps between its marks, so its centre is a mean and needn't be a level. Weight in a distant band can pull a mark far out, and the centre too.", "Densities of states are of both spins, and are converged to about 5%, except beside narrow peaks and in dips. Those at the Fermi level are averaged over about 0.1 eV, so beside a steep edge they take in its tail.", "The rest of the states lies in shells that aren't named, such as most elements' outer s, or in no orbital, as between the atoms. Most metals' empty p shells aren't projected on, so their neighbours' counts and shares take in part of that weight.", "The empty d shell of Sr is projected on for the shares, and not for the counts.", "The d shell of Sr is wide enough to take in part of the neighbours' states, so its weight at the Fermi level can be too high."], "values": {"filled_shells": {"Rh 4d": {"electrons_per_atom": 8.4, "centre_eV": -2.5, "lower_mark_eV": -4.6, "upper_mark_eV": -0.8}, "Pd 4d": {"electrons_per_atom": 9.4, "centre_eV": -3.1, "lower_mark_eV": -4.6, "upper_mark_eV": -1.4}, "As 4s": {"electrons_per_atom": 1.7, "centre_eV": -11.23, "lower_mark_eV": -11.7, "upper_mark_eV": -7.3}, "As 4p": {"electrons_per_atom": 4.0, "centre_eV": -3.17, "lower_mark_eV": -4.9, "upper_mark_eV": -0.5}}, "states_at_the_fermi_level_per_eV_per_atom": 0.44, "mean_states_per_eV_per_atom_in_ranges_from_the_fermi_level": {"−1.5 to 0 eV": 0.8, "−0.3 to 0 eV": 0.66, "0 to 0.3 eV": 0.35, "0 to 1.5 eV": 0.34}, "shares_at_the_fermi_level_percent": {"Rh 4d": 36, "As 4p": 34, "Sr 4d": 11, "Pd 4d": 10, "As 4s": 2, "the rest": 6}, "states_at_the_fermi_level_per_eV_per_atom_of_its_element": {"Sr 4d": 0.17, "Rh 4d": 0.89, "Pd 4d": 0.25, "As 4s": 0.03, "As 4p": 0.41}}, "structure": {"cell": {"a": 4.215, "c": 16.058}, "sites": [["Sr", "1a", 0, 0, 0], ["Sr", "2c", 0, 0, 0.2771], ["Rh", "2d", "1/3", "2/3", 0.4427], ["Pd", "2d", "1/3", "2/3", 0.8595], ["As", "2d", "1/3", "2/3", 0.1406], ["As", "2d", "1/3", "2/3", 0.5909]], "relaxed_in": "r²SCAN", "starting_structure": "a calculated one from the Alexandria database"}, "ground_state": {"method": "r²SCAN", "program": "our DFT code", "energy_above_hull_meV_per_atom": 44, "magnetic_order": "none"}, "notes_on_the_results": {"notes": ["Within 1.5 eV of the Fermi level the density of states, per eV and atom and averaged over about 0.1 eV, is highest (1.38) at −1.40 eV. It stays above half of that from −1.63 to −1.07 eV, which reaches beyond those 1.5 eV. Within 1.5 eV of the Fermi level it is lowest (0.25) at +1.10 eV."]}, "run_times": {"this_property": ["Our DFT code, r²SCAN single point with density of states, 2 runs (11 atoms, 300 k-points, 1,296-point k-mesh for the density of states): 14 to 33 s each on 16 vCPUs.", "Of these, the runs added for the analysis of the shells (methods run: r²SCAN) used 3.7 vCPU-minutes.", "Of these, the runs added for the analysis of the Fermi level (methods run: r²SCAN) used 8.8 vCPU-minutes.", "A calculation may also rest on runs that weren't added for it."]}}